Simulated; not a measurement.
{"formula": "Sr2Pt4As3", "space_group": "I-4m2", "property": "electric field gradients and quadrupole couplings", "method": {"name": "r²SCAN", "program": "dft", "known_error": "In our tests on 74 crystals, 83 quadrupole couplings of various elements lay typically 10% from the measured ones, and within 25% four times in five, though small ones can be far off."}, "notes": ["The gradients are for atoms at rest. Vzz is the tensor's principal value of largest size. A coupling is the size of eQVzz/h, for the isotope's tabulated quadrupole moment Q (Stone, IAEA, INDC(NDS)-0833, 2021). A site's number counts its element's sites in the structure's order.", "Spin–orbit coupling is left out, which can move the gradients at and beside Pt. In our tests it moved some heavy elements' by next to nothing, and Bi's in Bi₂Se₃ by over half."], "caution": "Some of these results are doubtful; see the notes after them.", "values": {"sites": {"Sr": {"Vzz_1e21_V_per_m2": 1.54, "asymmetry": 0.52, "isotope": "87Sr", "quadrupole_coupling_size_MHz": 11.4, "highest_NQR_line_MHz": 1.85}, "Pt1": {"Vzz_1e21_V_per_m2": null}, "Pt2": {"Vzz_1e21_V_per_m2": null}, "As1": {"Vzz_1e21_V_per_m2": 4.78, "asymmetry": 0.0, "Vzz_axis": "along c", "isotope": "75As", "quadrupole_coupling_size_MHz": 36.0, "highest_NQR_line_MHz": 18.0}, "As2": {"Vzz_1e21_V_per_m2": 3.32, "asymmetry": 0.57, "Vzz_axis": "along c (towards a neighbouring Pt)", "isotope": "75As", "quadrupole_coupling_size_MHz": 25.0, "highest_NQR_line_MHz": 13.1}}}, "structure": {"cell": {"a": 4.307, "c": 20.065}, "sites": [["Sr", "4e", 0, 0, 0.1287], ["Pt", "4e", 0, 0, 0.3067], ["Pt", "4f", 0, 0.5, 0.5001], ["As", "2c", 0, 0.5, 0.25], ["As", "4e", 0, 0, 0.4274]], "relaxed_in": "r²SCAN", "starting_structure": "a calculated one, made by putting other elements into a structure from the Materials Project or the Crystallography Open Database and relaxing it with the learned potential PET-OMat"}, "ground_state": {"method": "r²SCAN", "program": "dft", "energy_above_hull_meV_per_atom": 24, "magnetic_order": "none"}, "notes_on_the_results": {"notes": ["In 10²¹ V/m², Vzz comes out as +30.4 (asymmetry 0.56) at Pt1 and +7.55 (asymmetry 0.62) at Pt2. That isn't given as a value, since it's what is left of large parts that cancel, on which our codes have disagreed.", "By Löwdin's projections, As1's p orbital along the axis of Vzz holds 1.19 electrons, and the two across it 1.27 each on average; As2's p orbital along the axis of Vzz holds 1.13 electrons, and the two across it 1.23 each on average. These counts move charge from anions to cations, so they compare only between sites with like neighbours, and to about 0.03 electron. In our tests an imbalance of under 0.2 electron followed the gradient poorly.", "At Sr, a coarser mesh of k-points may change the gradient by up to a quarter, or by 0.04 × 10²¹ V/m² where it is small."]}, "run_times": {"this_property": ["r²SCAN single point with electric field gradients (9 atoms, 2,304 k-points): 26 s on 16 vCPUs (AMD EPYC).", "r²SCAN single point with electric field gradients (9 atoms, 1,125 k-points): 43 s on 4 vCPUs (AMD EPYC).", "r²SCAN single point (9 atoms, 512 k-points): 39 s on 4 vCPUs (AMD EPYC).", "Together these used 12 vCPU-minutes."]}}